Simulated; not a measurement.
{"formula": "Mg2ScMoO6", "space_group": "P1", "property": "band gap and magnetic moments under pressure", "method": {"name": "r²SCAN+U (U = 2.7 eV on Mo), from cells of slightly less and more volume with the shape and atoms relaxed, at 0 K", "program": "dft", "known_error": "In our tests of r²SCAN on nine mostly stiff crystals without moments, the gap's dE/d ln V was on average 1.0 eV from the measured one and its dE/dP 7 meV per GPa, though a soft crystal's error per GPa can be many times that, and those tests say nothing of a magnet's slopes."}, "notes": ["The remaining notes are on the crystal's structure and ground state.", "The gap in r²SCAN+U may be too narrow, but a U on Mo or W can also open a gap in a crystal that is really a metal.", "r²SCAN+U can choose the wrong magnetic order, or give one to a crystal that really has none.", "A U can give moments to a compound with one d electron that really has none, as it does the metal SrVO₃, and VO₂, whose ions really pair."], "caution": "Some of these results are doubtful; see the notes after them.", "values": {"gap_slope_with_pressure_meV_per_GPa": -4.5, "gap_slope_with_log_volume_eV": 0.76, "least_direct_gap_slope_with_log_volume_eV": 0.45, "log_moment_slope_with_log_volume": 0.26, "hydrostatic_bulk_modulus_GPa": 169}, "structure": {"cell": {"a": 5.16, "b": 5.182, "c": 5.53, "alpha": 62.11, "beta": 62.74, "gamma": 60.69}, "sites": [["Mg", "1a", 0, 0, 0], ["Mg", "1a", 0.4944, 0.5126, 0.5021], ["Sc", "1a", 0.7894, 0.7923, 0.6393], ["Mo", "1a", 0.2901, 0.306, 0.1204], ["O", "1a", 0.0919, 0.3983, 0.8323], ["O", "1a", 0.1786, 0.9259, 0.3203], ["O", "1a", 0.3876, 0.6948, 0.8248], ["O", "1a", 0.5521, 0.2087, 0.3146], ["O", "1a", 0.6764, 0.0984, 0.8289], ["O", "1a", 0.9053, 0.584, 0.3127]], "relaxed_in": "r²SCAN+U (U = 2.7 eV on Mo)", "starting_structure": "a calculated one from the Alexandria database"}, "ground_state": {"method": "r²SCAN+U", "program": "dft", "energy_above_hull_meV_per_atom": 50, "band_gap_eV": 1.49, "magnetic_order": "antiferromagnetic"}, "notes_on_the_results": {"notes": ["With 2% less and more volume (steps of 0.02 in ln V), and the shape and atoms relaxed, in the same magnetic order, the pressure changes by +3.52 and −3.23 GPa, which is a bulk modulus of 169 GPa. Each 1% of volume changes a by 0.29%, b by 0.32% and c by 0.39%, and the angles too.", "The r²SCAN+U gap changes by −14 meV when squeezed and by +16 meV when stretched, so dE/d ln V is 0.76 eV and dE/dP is −4.5 meV per GPa.", "The least direct gap changes by −7 meV when squeezed and by +11 meV when stretched, so its dE/d ln V is 0.45 eV and its dE/dP is −2.7 meV per GPa.", "The integral of the spin density's size, which is 0.12 μB per atom, changes by −0.51% when squeezed and by +0.53% when stretched, so d ln m/d ln V is 0.26.", "A slope of under 1 eV in the volume is within the method's error, so even its sign is unsure."]}, "run_times": {"this_property": ["r²SCAN+U relaxation in a fixed cell, 9 runs (20 atoms, 192 k-points, spin-polarised): from 68 s (4 steps) to 2.2 min (7 steps) on 16 vCPUs (AMD EPYC), summing to 16 min.", "r²SCAN+U single point with band energies, 3 runs (20 atoms, 192 k-points, bands at 96 k-points, spin-polarised): 34 to 54 s each on 16 vCPUs (AMD EPYC), summing to 2.2 min.", "Together these used 4.8 vCPU-hours."]}}